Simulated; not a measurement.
{"material": "amorphous Zn₇₂Sn₁₆Al₁₂ oxide", "family": "amorphous oxide semiconductors", "design": {"base": "Zn", "second": "Sn", "second_percent": 16, "third": "Al", "third_percent": 12, "fourth": null, "fourth_percent": 0}, "nominal_atomic_percent": {"Al": 5.41, "O": 54.95, "Sn": 7.21, "Zn": 32.43}, "method": "The learned potential PET-MAD-S 1.6 cooled 6 melts of about 101 atoms (starting temperature 2400 to 3500 K) at 53 to 77 K/ps, with its pressure corrected to DFT's, to 45% of their starting temperature, and then to 300 K in a few ps. r²SCAN+rVV10 then relaxed each glass's atoms and volume at 0 K. Springs kept the hot anions from pairing. So fast a quench leaves more disorder than a real glass has, and the composition may really crystallise or unmix. VASP then calculated the cells in r²SCAN+rVV10 at one k-point, without spin. A cell counts as relaxed if no force is over 0.15 eV/Å. A learned potential proposes how the ions follow a strain or a field, and directions in which it slides are pinned. That can leave one cell's modulus a fifth too high. The moduli are Voigt's averages, an upper bound. Neighbours are counted within 1.32 times the cation's usual distance to its three nearest anions, and their means are over the cations. The mean bond length averages each kind of bond's median. The formation energy is from the elements' crystals and molecules, whose runs had their own cutoff and k-meshes, with no correction. The electrons' responses are plain r²SCAN's. ε∞ is from our DFT code, by perturbation theory on a 3×3×3 mesh, with the cells as VASP had relaxed them. The ions' part of κ is VASP's, with Born charges from a finite field at one k-point. The spectrum is VASP's, of independent electrons on a 3×3×3 mesh, with the empty bands raised by HSE06's shift. Tauc's line is fitted where α is 30,000 to 200,000 per cm, and no gap is given where it ends well below the cells' lowest transitions. The index is at 633 nm, from our DFT code's ε∞, with that spectrum's dispersion.", "check_against_measurements": {"summary": "Against measurements on dense films and bulk glasses of oxides and oxynitrides, this method's mean error, and its root-mean-square error in a change, were: density 1% low and 5% (45 cases); Young's modulus 18% low and 21% (29 cases); index 1% high and 3% (34 cases); dielectric constant κ 3% low and 37% (76 cases); Tauc gap 13% low and 23% (31 cases, and 1 with no value). Over amorphous materials of all sorts, they were 1% high and 2% for 50 bond lengths, and 1% high and 13% for 53 coordination numbers. No formation energy or thermal conductivity was compared. Those cases had ε∞ from VASP's finite field at one k-point, so the index and κ with our DFT code's ε∞ haven't been compared with measurements.", "properties": {"density": {"bar": "met", "least_change_taken_as_resolved": "12%"}, "Young's modulus": {"bar": "missed, with an error in a change of 21% (23% among films), against a bar of 11% and 64% for predicting no change", "least_change_taken_as_resolved": "26%"}, "refractive index": {"bar": "missed, with an error in a change of 4.1% among films, against a bar of 3.5% and 19% for predicting no change", "least_change_taken_as_resolved": "7%"}, "dielectric constant κ": {"bar": "missed, with an error in a change of 37% (45% among films), against a bar of 15% and 90% for predicting no change", "least_change_taken_as_resolved": "57%"}, "mean bond length": {"bar": "missed, with an error in a change of 2.7% among films, against a bar of 2% and 22% for predicting no change", "least_change_taken_as_resolved": "4%"}, "mean coordination number": {"bar": "missed, with an error in a change of 13% (15% among films), against a bar of 10% and 69% for predicting no change", "least_change_taken_as_resolved": "17%"}}}, "density_g_per_cm3": {"mean": 5.488, "standard_error": 0.047, "cells": 6}, "youngs_modulus_gpa": {"mean": 104.993, "standard_error": 3.105, "cells": 5}, "refractive_index": {"mean": 2.03, "standard_error": 0.009, "cells": 4}, "static_dielectric_constant": {"mean": 12.965, "standard_error": 0.453, "cells": 4}, "mean_coordination": {"mean": 4.493, "standard_error": 0.06, "cells": 6}, "mean_bond_length_angstrom": {"mean": 1.982, "standard_error": 0.006, "cells": 6}, "formation_energy_ev_per_atom": {"mean": -1.814, "standard_error": 0.013, "cells": 6}, "reuss_lower_bound_on_youngs_modulus_gpa": 97.823, "neighbours": {"Al": {"O": {"number": 4.219, "median_distance_angstrom": 1.773}}, "O": {"Al": {"number": 0.407, "median_distance_angstrom": 1.773}, "Sn": {"number": 0.756, "median_distance_angstrom": 2.063}, "Zn": {"number": 2.518, "median_distance_angstrom": 1.992}}, "Sn": {"O": {"number": 5.705, "median_distance_angstrom": 2.063}}, "Zn": {"O": {"number": 4.265, "median_distance_angstrom": 1.992}}}, "notes_on_the_results": {"remarks": ["Cell 5 gave no elastic constants. They came out unstable, which this method's noise can cause.", "HSE06's highest filled and lowest empty levels at Γ, which may be a defect's, lie 2.31, 2.67, 2.46, 2.90 eV apart in the cells. It puts the six levels on each side of the gap 1.26 eV further apart, on average, than r²SCAN does.", "No Tauc gap is given, since the fitted line ends below the cells' lowest transitions.", "The cells' own indices are 2.013, 2.033, 2.052, 2.021, and those cells' mean density is 5.465 g/cm³."]}, "run_times": ["r²SCAN response to a field in our DFT code, 4 runs (98 to 102 atoms): 26 to 33 s each on one H100."]}